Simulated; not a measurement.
{"step": "CH3OH* → CH3O* + H*", "face": "Ru(10-15)", "about": "Part of a network of reactions for the thermal atomic layer deposition of Ru on itself. The slab was cut from the crystal at rev-vdW-DF2's lattice (a = 2.711, c = 4.276 Å), and is 7.2 Å thick, with its lowest 50% of atoms held. It has narrow (0001) terraces, between steps of both close-packed sorts. In rev-vdW-DF2's tests of this slab with Cl, CO and an adatom, a finer k-mesh than the energies' moved an energy of adsorption by up to 0.01 eV (0.6%), a wider cell (where the site was the same) by 0.01 eV (0.6%), and more held layers by 0.13 eV (7.0%), where the percentages are of those energies' mean size.", "method": "Plane-wave PAW DFT in our DFT code. rev-vdW-DF2 made the structures and vibrations, from starts that learned potentials proposed, and r²SCAN+rVV10, optB88-vdW and RPBE are single points on those structures. optB88-vdW is close kin to rev-vdW-DF2, so their agreement shows little, and RPBE has no dispersion, so it binds large fragments too weakly. A star marks what is adsorbed. Each fragment is alone in its cell on a clean face, where a film that grows is crowded and rough. Energies are electronic, with no zero-point energy unless they say so. The slab is Ru80, with its lowest 40 atoms held, in a cell of 1.35 nm² by 25 Å, with a dipole correction. Its k-mesh is 2×2 shifted for structures and 3×3 for energies, which are extrapolated from a Gaussian smearing of 0.2 eV. Each energy had a search for lower electronic states. rev-vdW-DF2's also tested for a magnet, and the other methods have spin only where it found one. Wavenumbers are with the slab held still, so by the reduced mass the stretch of a bond to one of its atoms is too low, by up to about half where that atom is much the lighter. Reactants and products are each at their lowest found, and apart, from runs that aren't among those timed here. Free molecules and solids were relaxed in rev-vdW-DF2 too, in cells and meshes of their own, and each method has one cutoff for them and the slab. Atoms count as bonded within 1.22 times the sum of their covalent radii plus 0.1 Å, and hollows of different stacking aren't told apart.", "search": "The learned potential PET-MAD began 18 scans and 40 guesses with the bonds half made, and refined the lowest, which it also tried at 24 other places. Another learned potential climbed from 32 copies of the lowest tops. DFT tried 3 of the lowest paths, and a lower one may exist. Moves between sites and conformers are taken to be faster than the step. One calculator jumped between all these structures, which is the likely cause of any warning on its trajectory's energy.", "known_errors": ["Against 15 barriers of small molecules on Ru, Rh, Ir and NiAl, derived from measurements (three are those of functionals that match molecular beams, one of them RPBE), the mean absolute error was 0.41 eV (46% of the mean size) in rev-vdW-DF2, 0.50 (55%) in r²SCAN+rVV10, 0.35 (39%) in optB88-vdW and 0.16 (18%) in RPBE. On average rev-vdW-DF2 put the 7 from the gas 0.56 eV (77%) too low, the 5 splittings on the surface 0.29 eV (31%) too low and the 3 recombinations 0.28 eV (22%) too high. In rev-vdW-DF2, 29 differences between them of over 0.2 eV (0.87 on average) were 58% off, and 86% had the right sign. So rev-vdW-DF2 missed our pass mark (0.2 eV and 25%, with differences under 50% off and 85% right in sign). RPBE met it. Trends between faces are barely tested. No measured case had a halogen, a precursor or a large ligand, or was on Mo or a silicide.", "A random 162 steps were searched again on PET-MAD alone, about three times as hard and from another seed. In rev-vdW-DF2 its top was over 0.1 eV lower (about 14% of a typical barrier) in 24, and that much higher in 11. Only 10 of the lower ones were converged saddles that lead to the products, and those were at most 0.5 eV lower.", "As a test of the program alone, VASP made r²SCAN+rVV10 single points on the same structures for 1099 steps of smaller fragments without spin. Its barriers differed from our DFT code's by a mean 0.004 eV (0.6% of their mean size), and by at most 0.03."], "outcome": "The top is a saddle that was converged on DFT's forces, with a negative curvature along its mode. DFT relaxations from its two sides gave the structures before and after it. Those could stop at 0.05 eV/Å, so either may be a shelf and no true minimum.", "top_above_the_reactants_eV": {"rev-vdW-DF2": 0.4, "r²SCAN+rVV10": 0.45, "optB88-vdW": 0.46, "RPBE": 0.58, "range": "0.18 eV, 38% of their mean size (0.06 eV without RPBE)"}, "top_above_the_free_molecule_eV": {"rev-vdW-DF2": -0.62, "r²SCAN+rVV10": -0.74, "optB88-vdW": -0.58, "RPBE": 0.17, "range": "0.91 eV, 173% of their mean size (0.16 eV without RPBE)", "signs": "differ, but only by RPBE's"}, "reaction_energy_eV": {"rev-vdW-DF2": -0.82, "r²SCAN+rVV10": -0.89, "optB88-vdW": -0.83, "RPBE": -0.75, "range": "0.14 eV, 17% of their mean size (0.07 eV without RPBE)", "signs": "agree"}, "rates": {"about": "By transition-state theory, at kT/h over the highest in free energy of the top and the two sides, with no tunnelling, diffusion or count of equivalent paths. Where two fragments meet, a constant is per site, and is to be multiplied by both coverages. The adsorbate's atoms vibrate harmonically on a rigid slab, with imaginary modes and those under 50 cm⁻¹ raised to that, which understates the entropy of what is loosely bound.", "°C": [200, 300, 400], "forward": {"rev-vdW-DF2_zero_point_change_to_the_top_eV": -0.22, "rev-vdW-DF2_prefactor_over_the_top_at_300_°C_per_s": "4.3e+12", "log10_rate_constant_per_s": {"rev-vdW-DF2": [10.6, 11.0, 11.3], "r²SCAN+rVV10": [10.1, 10.6, 10.9], "optB88-vdW": [10.0, 10.5, 10.9], "RPBE": [8.8, 9.5, 10.0], "range": [1.8, 1.5, 1.3], "range_without_RPBE": [0.6, 0.5, 0.4]}}, "backward": {"rev-vdW-DF2_zero_point_change_to_the_top_eV": -0.08, "rev-vdW-DF2_prefactor_over_the_top_at_300_°C_per_s": "1.2e+13", "log10_rate_constant_per_s": {"rev-vdW-DF2": [0.8, 3.0, 4.5], "r²SCAN+rVV10": [-0.5, 2.0, 3.7], "optB88-vdW": [0.1, 2.4, 4.1], "RPBE": [-0.3, 2.1, 3.8], "range": [1.3, 1.0, 0.8], "range_without_RPBE": [1.3, 1.0, 0.8]}}, "from_the_gas": {"about": "Of an ideal gas that is trapped at every collision, and then either leaves or takes this step, on 15 sites a nm².", "collisions_per_site_and_s_at_10_Pa": [14000.0, 13000.0, 12000.0], "log10_chance_per_collision": {"rev-vdW-DF2": [0.0, 0.0, 0.0], "r²SCAN+rVV10": [0.0, 0.0, 0.0], "optB88-vdW": [0.0, 0.0, 0.0], "RPBE": [-3.6, -3.5, -3.3], "range": [3.6, 3.5, 3.3], "range_without_RPBE": [0.0, 0.0, 0.0]}}}, "in_rev-vdW-DF2": {"apart": {"CH3OH*": "O to 1 Ru", "CH3O*": "O to 2 Ru", "H*": "H to 2 Ru"}, "along_the_path": {"before": {"eV_against_the_top_on_the_structures_mesh": -0.34, "parting_O5–H6_Å": 1.0, "bonded": "O to 2 Ru"}, "top": {"eV_against_the_top_on_the_structures_mesh": 0.0, "parting_O5–H6_Å": 1.34, "bonded": "O to 2 Ru"}, "after": {"eV_against_the_top_on_the_structures_mesh": -1.05, "parting_O5–H6_Å": 2.96, "bonded": "O to 2 Ru; H to 3 Ru"}}, "at_the_top": {"bonds_to_the_slab_Å": {"O5–Ru(s)": [2.2, 2.2]}, "own_bonds_Å": {"C1–H2": 1.1, "C1–H3": 1.1, "C1–H4": 1.1, "C1–O5": 1.44}, "bader_charge_e": -0.3, "bader_charges_e": {"C1": 0.45, "H2": 0.03, "H3": 0.03, "H4": 0.03, "O5": -1.02, "H6": 0.18}, "work_function_eV": {"clean": 4.87, "with_it": 4.5}, "d_band_centre_of_the_bonded_atoms_when_clean_eV": -1.32, "largest_move_of_a_slab_atom_Å": 0.05, "wavenumbers_cm-1": "1280i 71 96 107 214 272 290 469 894 954 1125 1130 1398 1431 1433 2932 3012 3028", "structure_Å": "C1 0.00 0.00 2.40; H2 -0.72 0.81 2.56; H3 0.86 0.12 3.07; H4 -0.48 -0.97 2.58; O5 0.45 0.05 1.03; H6 -0.52 -0.06 0.12; Ru(s) 1.91 -1.15 -0.11; Ru(s) 1.61 1.53 -0.11"}}, "notes": ["No barrier was sought between the gas and its adsorbed state."], "run_times": ["a search for a fragment's poses with the learned potential PET-MAD (86 atoms): 232 s on 16 vCPUs (AMD EPYC).", "a search for a step's saddles with the learned potential PET-MAD (86 atoms): 542 s on 16 vCPUs (AMD EPYC).", "rev-vdW-DF2 search for a saddle and its ends in our DFT code, with the learned potential PET-MAD choosing the steps (86 atoms): 3,994 s on 16 vCPUs (Intel Xeon).", "rev-vdW-DF2 relaxation of a slab in our DFT code (80 atoms): 45 s on 16 vCPUs (AMD EPYC).", "rev-vdW-DF2 single point on a slab in our DFT code, with a search for lower electronic states, 3 runs (80 to 86 atoms): 31 to 1,597 s each on 16 vCPUs (AMD EPYC, Intel Xeon).", "r²SCAN+rVV10 single point on a slab in our DFT code, with a search for lower electronic states, 2 runs (80 to 86 atoms): 170 to 898 s each on 16 vCPUs (AMD EPYC, Intel Xeon).", "optB88-vdW single point on a slab in our DFT code, with a search for lower electronic states, 2 runs (80 to 86 atoms): 45 to 152 s each on 16 vCPUs (AMD EPYC, Intel Xeon).", "RPBE single point on a slab in our DFT code, with a search for lower electronic states, 2 runs (80 to 86 atoms): 39 to 158 s each on 16 vCPUs (AMD EPYC, Intel Xeon).", "searches for saddles and their ends with a learned potential, and not DFT (86 atoms): 24 s on one shared H100.", "rev-vdW-DF2 force constants of an adsorbate by finite differences in our DFT code (86 atoms): 794 s on 16 vCPUs (AMD EPYC)."]}